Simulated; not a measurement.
{"formula": "WMo", "space_group": "Cmmm", "property": "electric field gradients and quadrupole couplings", "method": {"name": "r²SCAN", "program": "dft", "known_error": "In our tests on 74 crystals, 83 quadrupole couplings of various elements lay typically 10% from the measured ones, and within 25% four times in five, though small ones can be far off."}, "notes": ["The gradients are for atoms at rest. Vzz is the tensor's principal value of largest size. A coupling is the size of eQVzz/h, for the isotope's tabulated quadrupole moment Q (Stone, IAEA, INDC(NDS)-0833, 2021).", "Spin–orbit coupling is left out, which can move the gradients at and beside W. In our tests it moved some heavy elements' by next to nothing, and Bi's in Bi₂Se₃ by over half.", "We haven't compared a gradient at W with measurement, so the known error doesn't cover it."], "caution": "Some of these results are doubtful; see the notes after them.", "values": {"sites": {"W": {"Vzz_1e21_V_per_m2": 4.15, "asymmetry": 0.64}, "Mo": {"Vzz_1e21_V_per_m2": -1.72, "asymmetry": 0.62, "Vzz_axis": "along c", "isotope": "95Mo", "quadrupole_coupling_size_MHz": 0.916, "highest_NQR_line_MHz": 0.258}}}, "structure": {"cell": {"a": 3.159, "b": 4.471, "c": 4.468}, "sites": [["W", "2a", 0, 0, 0], ["Mo", "2c", 0.5, 0, 0.5]], "relaxed_in": "r²SCAN", "starting_structure": "a calculated one from the Materials Project"}, "ground_state": {"method": "r²SCAN", "program": "dft", "energy_above_hull_meV_per_atom": 7, "magnetic_order": "none"}, "notes_on_the_results": {"notes": ["By Löwdin's projections, Mo's d orbitals hold 5.26 electrons, and dxy + dx²−y² − (dxz + dyz)/2 − dz² is −0.02, with z along the axis of Vzz. These counts move charge from anions to cations, so they compare only between sites with like neighbours, and to about 0.03 electron. A positive imbalance makes Vzz more positive, but uneven p orbitals, which aren't counted, often outweigh it.", "At W, a coarser mesh of k-points may change the gradient by up to a quarter, or by 0.04 × 10²¹ V/m² where it is small.", "The remaining notes are on the crystal's structure and ground state.", "The crystal lies 7 meV per atom above another structure of this formula, one from OQMD in space group Pm-3m."]}, "run_times": {"this_property": ["r²SCAN single point with electric field gradients (2 atoms, 31,850 k-points): 9 s on 16 vCPUs (AMD EPYC).", "r²SCAN single point with electric field gradients (2 atoms, 11,664 k-points): 15 s on 4 vCPUs (AMD EPYC).", "r²SCAN single point (2 atoms, 6,912 k-points): 18 s on 4 vCPUs (AMD EPYC).", "Together these used 4.6 vCPU-minutes."]}}